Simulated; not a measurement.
{"formula": "ScAlTeO6", "space_group": "P-31c", "property": "point defect", "of": {"defect": "Al vacancy"}, "method": {"name": "HSE06 supercell at one k-point, with the atoms held where r²SCAN left them after a search in PBEsol, and corrected for its size", "program": "VASP 6.6.1, with our DFT code for the band gap and the permittivities, and pydefect 0.10.1 for the correction", "known_error": "This sort of defect wasn't checked systematically, but donors' levels deeper than 0.1 eV were 0.3 eV from measured ones on average, and anion vacancies' 0.5 eV; it binds localised holes less deeply than our study in r²SCAN, by up to 2 eV in the widest gaps."}, "notes": ["Charges from +3 to −3 were calculated, in a supercell of 72 atoms whose images lie 9.9 Å apart. There, at one mean-value k-point, away from Γ, VASP relaxed 34 defect structures with PBEsol, and then, with r²SCAN, the best at each charge that the defect held. A relaxation stops, often at its first step in the second functional, once it is predicted to gain under 4 meV more in the first or 8 meV in the second, and that gain is counted. One that runs out of steps may have up to 50 meV left. The size correction (after Kumagai and Oba) uses a static permittivity of 13.3 to 13.4 by axis.", "VASP then ran HSE06 on six of the defect's structures and on the perfect cell, with the atoms held. Those are the states that were stable in r²SCAN or might become so, and the hybrid hasn't tested any other charge. The valence-band top is the perfect cell's highest level, moved by r²SCAN's step from its k-point to the true top, and the gap of 5.3 eV is HSE06's by our DFT code. These values leave out spin–orbit coupling, which hardly changes the ground state's gap.", "At a charge of −1 or above, the vacancy's holes can bond the anions around it in many ways. So further starting structures brought those anions together, or moved one towards the empty site. The most promising new structures, if any, were also relaxed in r²SCAN, and count where it finds them clearly lower. A still lower one isn't ruled out.", "Only the nearest neighbours are listed, so longer bonds may be left out.", "The remaining notes are on the crystal's structure and ground state.", "The gap in r²SCAN is typically 20 to 30% too narrow, by our tests."], "caution": "Some of these results are doubtful; see the notes after them.", "values": {"host_band_gap_eV": 5.29, "stable_charges": [2, 1, -1, -3], "further_charges_may_be_stable": true, "transition_levels": [{"charges": "+2/+1", "above_valence_band_eV": 1.08, "below_conduction_band_eV": 4.21}, {"charges": "+1/-1", "above_valence_band_eV": 1.47, "below_conduction_band_eV": 3.82}, {"charges": "-1/-3", "above_valence_band_eV": 1.95, "below_conduction_band_eV": 3.34}]}, "structure": {"cell": {"a": 4.957, "c": 9.149}, "sites": [["Sc", "2b", 0, 0, 0], ["Al", "2c", "1/3", "2/3", 0.25], ["Te", "2d", "2/3", "1/3", 0.25], ["O", "12i", 0.0026, 0.355, 0.1361]], "relaxed_in": "r²SCAN", "starting_structure": "a calculated one from the Alexandria database"}, "ground_state": {"method": "r²SCAN", "program": "our DFT code", "energy_above_hull_meV_per_atom": 24, "magnetic_order": "none"}, "notes_on_the_results": {"notes": ["As the Fermi level rises through the gap, the defect's charge goes from +2 to +1, then −1, then −3. (+2/+1) lies 1.08 eV above the valence-band top and 4.21 eV below the conduction-band bottom. (+1/−1) lies 1.47 eV above the valence-band top and 3.82 eV below the conduction-band bottom. It takes more than one electron at once (negative U), and there the charge 0 lies 0.25 eV higher. (−1/−3) lies 1.95 eV above the valence-band top and 3.34 eV below the conduction-band bottom. It takes more than one electron at once (negative U), and there the charge −2 lies 0.20 eV higher.", "Counting from the valence-band top, the study from r²SCAN's energies, in the same gap, has (+2/+1) at 1.13 eV; (+1/−1) at 1.43 eV; (−1/−2) unsettled at 1.71 eV; (−2/−3) at 2.03 eV. That study's energy at a charge of −2 isn't plain r²SCAN's, whose self-interaction tends to spread a carrier. The trapped hole's energy is taken from its orbital, as calculated in the same structure without that carrier.", "At a charge of −3, its 6 nearest O (at first 1.90 Å away) move about 0.2 Å outwards. At a charge of −1, its 6 nearest O (at first 1.90 Å away) move by up to 0.2 Å outwards and 0.2 Å inwards, and two O have formed a bond of 1.48 Å. At a charge of +1, one O atom nearby moves 1.7 Å, into the empty site, and then has 2 O at 1.43 to 1.53 Å. At a charge of +2, with one unpaired electron and 92% of the atoms' spin on three O, one O atom nearby moves 1.7 Å, and then has 2 O at 1.36 Å.", "At a charge of +2, HSE06 leaves a force of 1.7 eV/Å, net of any in the perfect cell, on an atom, so that state might gain up to some tenths of an eV by relaxing. With self-interaction taken out, the study in r²SCAN traps a hole 2.03 eV from the valence-band top, at a charge of −2. Methods can differ by half an eV or more on such a carrier, even on one structure.", "The study in r²SCAN has these doubts, which the hybrid hasn't tested. With the Fermi level at the valence-band top, Te on Al's site and a distant vacancy of Te together cost 3.9 eV less, so there this vacancy may turn into such a pair.", "HSE06 often makes so wide a gap too narrow, by a few tenths of an eV or, in the widest, by over 2 eV, so levels may lie further from one edge or both than is given, and one just inside the true gap may be missed."]}, "run_times": {"this_property": ["Our DFT code, r²SCAN single point (18 atoms, 75 k-points): 7 s on 4 vCPUs (AMD EPYC).", "Our DFT code, HSE06 single point with band energies (18 atoms, 32 k-points, bands at 3 k-points): 35 s on 16 vCPUs (AMD EPYC).", "Our DFT code, r²SCAN single point with band energies (18 atoms, 144 k-points, bands at 4 k-points): 12 s on 4 vCPUs (AMD EPYC).", "Our DFT code, r²SCAN DFPT Γ-point phonons, permittivity and Born charges with their ground state (18 atoms, 75 k-points, further k-points of its own for the field's response): 35 s on 16 vCPUs (AMD EPYC).", "pydefect, finite-size charge corrections, 51 runs: 2 to 4 s each on 4 vCPUs, summing to 2.0 min.", "Its runs, timed or not, include those on the perfect crystal, and the semilocal search for the defect's structures."]}}